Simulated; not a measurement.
{"formula": "ScZr2Pd2", "space_group": "P4/mbm", "property": "relaxed structure and formation energy", "method": {"name": "r²SCAN", "program": "dft", "known_error": "On alloys and other crystals with few anions or none in our tests, it missed measured formation enthalpies by 0.05 eV per atom and volumes by 1.5% on average. Its competing phases and elements may have used any of our builds. Put on one zero, their energies agreed within 0.13 meV per atom in nine of ten, but about one magnetic run in fifty ended in another state."}, "notes": ["A learned potential took the relaxation's first steps, and DFT finished it. No distortion of lower symmetry was looked for, except any that an order of spins or orbitals brings, so the crystal may be unstable against one.", "The hull is built from a list of measured and predicted phases of these elements, in the same method. Most of those were relaxed by a learned potential and then loosely by DFT, which in a few left the potential's cell as it was.", "In our tests the cohesive energies of 22 transition metals missed by 0.4 eV per atom on average, and a compound carries its elements' errors in proportion.", "The states at the Fermi level are averaged over about 0.1 eV.", "The formation energy is relative to hcp Sc (ferromagnetic in r²SCAN, unlike the real metal; the moments lower that metal by about 40 meV per Sc atom), ω-Zr (lower in r²SCAN than its usual form) and fcc Pd (ferromagnetic in r²SCAN, unlike the real metal; the moments lower that metal by about 10 meV per Pd atom).", "Our list of phases has no other structure of this formula, so none was compared."], "structure": {"cell": {"a": 7.661, "c": 3.378}, "sites": [["Sc", "2a", 0, 0, 0], ["Zr", "4h", 0.1705, 0.6705, 0.5], ["Pd", "4g", 0.3719, 0.8719, 0]], "relaxed_in": "r²SCAN", "before_relaxation": {"source": "a calculated one from the Alexandria database", "space_group": "P4/mbm", "cell": {"a": 7.702, "c": 3.388}, "sites": [["Sc", "2a", 0, 0, 0], ["Zr", "4h", 0.1711, 0.6711, 0.5], ["Pd", "4g", 0.3721, 0.8721, 0]]}}, "values": {"formation_energy_eV_per_atom": -0.57, "energy_above_hull_meV_per_atom": 87, "cohesive_energy_eV_per_atom": 5.29, "band_gap_eV": 0.0, "states_at_fermi_level_per_eV_per_atom": 0.9, "unenhanced_sommerfeld_coefficient_mJ_per_K2_per_mol_of_atoms": 2.11, "density_g_per_cm3": 7.38, "volume_Å3_per_atom": 19.82, "magnetic_order": "none", "dimensions_of_bonding": 3, "is_polar": false, "nearest_neighbours_Å": {"Zr–Pd": 2.76, "Sc–Pd": 3.01}, "neighbours": {"Sc": "4 Pd at 3.01 Å, 8 Zr at 3.31 Å and 2 Sc at 3.38 Å", "Zr": "6 Pd (2 at 2.76 and 4 at 2.86 Å), 4 Sc at 3.31 Å and 2 Zr at 3.38 Å", "Pd": "6 Zr (2 at 2.76 and 4 at 2.86 Å), 1 Pd at 2.78 Å and 2 Sc at 3.01 Å"}, "lowest_mixture_of_other_formulas": [{"formula": "Zr2Pd", "space_group": "I4/mmm", "share_of_atoms": 0.6, "formation_energy_eV_per_atom": -0.49, "structure_is_from": "the Materials Project"}, {"formula": "ScPd", "space_group": "Pm-3m", "share_of_atoms": 0.4, "formation_energy_eV_per_atom": -0.908, "structure_is_from": "the Materials Project"}], "energy_above_that_mixture_meV_per_atom": 87}, "notes_on_the_results": {"notes": ["No lower state came from starting with parallel or opposed spins."]}, "run_times": {"relaxation_and_ground_state": ["The learned potential PET-MAD, first guess at the structure, which DFT may not use (10 atoms): 12 s on 4 vCPUs (Intel Xeon).", "r²SCAN single point, 10 runs (10 atoms): from 16 s (192 k-points, light settings) to 41 s (192 k-points, spin-polarised, light settings) on 4 vCPUs (Intel Xeon), summing to 5.3 min.", "r²SCAN single point, 6 runs (spin-polarised, light settings): from 16 s (20 atoms, 96 k-points) to 48 s (10 atoms, 192 k-points) on 16 vCPUs (Intel Xeon), summing to 3.3 min.", "r²SCAN relaxation (10 atoms, 192 k-points, 5 steps): 41 s on 4 vCPUs (Intel Xeon).", "r²SCAN single point with band energies (10 atoms, 216 k-points, bands at 138 k-points): 7 s on 16 vCPUs (AMD EPYC).", "Together these used 79 vCPU-minutes."]}}